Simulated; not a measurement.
{"formula": "RbTlSiTeSe2", "space_group": "C2/m", "property": "orbital make-up of the electronic states", "method": {"name": "r²SCAN+rVV10, with Löwdin's projections of the states", "program": "our DFT code", "known_error": "In our tests on 61 crystals, our DFT code and VASP agreed within 0.05 eV on a centre and 1 point on a share nine times in ten, but another choice of orbitals often changes a share by 10 to 60% of itself, and typically moves a centre by 0.1 eV, or by 0.3 for an early metal's d and 0.7 for a metal's p."}, "notes": ["Our DFT code projects the states on free atoms' orbitals, made orthogonal by Löwdin's method, and our own script averages over energy, so counts and shares are approximate.", "A shell's centre is the mean energy of the middle 80% of its filled states, over all its element's atoms, and its marks are the means around their 10% and 90% points. Its count includes its share of the bonds, so a formally empty shell has one too.", "Energies are from the valence-band top, and states are counted down to −17 eV. A shell may have gaps between its marks, so its centre is a mean and needn't be a level. Weight in a distant band can pull a mark far out, and the centre too.", "The shares of the highest filled and the lowest empty state are means over any states that are degenerate with them. Those within 0.3 eV can differ, since a flatter band nearby can outweigh that state.", "The rest of the states lies in shells that aren't named, such as most elements' outer s, or in no orbital, as between the atoms. Most metals' empty p shells aren't projected on, so their neighbours' counts and shares take in part of that weight.", "These states are calculated without spin–orbit coupling, which would split Rb 4p, Se 4p, Te 5p and Tl 6p.", "The remaining notes are on the crystal's structure and ground state.", "The gap in r²SCAN+rVV10 is typically 20 to 30% too narrow, by our tests."], "values": {"filled_shells": {"Rb 4p": {"electrons_per_atom": 6.0, "centre_eV": -10.82, "lower_mark_eV": -11.0, "upper_mark_eV": -10.7}, "Tl 6s": {"electrons_per_atom": 1.9, "centre_eV": -4.42, "lower_mark_eV": -5.6, "upper_mark_eV": -0.8}, "Tl 6p": {"electrons_per_atom": 1.0, "centre_eV": null, "lower_mark_eV": null, "upper_mark_eV": -0.8}, "Si 3p": {"electrons_per_atom": 2.4, "centre_eV": null, "lower_mark_eV": null, "upper_mark_eV": -2.3}, "Te 5s": {"electrons_per_atom": 1.8, "centre_eV": -10.55, "lower_mark_eV": -12.2, "upper_mark_eV": -4.9}, "Te 5p": {"electrons_per_atom": 4.4, "centre_eV": -2.14, "lower_mark_eV": -5.5, "upper_mark_eV": -0.4}, "Se 4p": {"electrons_per_atom": 4.7, "centre_eV": -1.88, "lower_mark_eV": -5.0, "upper_mark_eV": -0.6}}, "shares_within_0.3_eV_of_the_valence_band_top_percent": {"Te 5p": 58, "Se 4p": 32, "Si 3p": 3, "Tl 6p": 2, "Te 5s": 1, "Tl 6s": 1, "the rest": 2}, "shares_within_0.3_eV_of_the_conduction_band_bottom_percent": {"Te 5p": 23, "Tl 6p": 18, "Se 4p": 14, "Si 3p": 12, "Tl 6s": 2, "the rest": 31}, "shares_of_the_highest_filled_state_percent": {"Te 5p": 66, "Se 4p": 24, "Si 3p": 4, "Te 5s": 2, "Tl 6p": 1, "the rest": 3}, "shares_of_the_lowest_empty_state_percent": {"Te 5p": 23, "Tl 6p": 20, "Si 3p": 12, "Se 4p": 12, "Tl 6s": 1, "the rest": 32}}, "structure": {"cell": {"a": 13.272, "b": 7.273, "c": 9.677, "beta": 122.07}, "sites": [["Rb", "4i", 0.1877, 0, 0.8227], ["Tl", "4i", 0.394, 0, 0.6015], ["Si", "4i", 0.1246, 0, 0.1985], ["Te", "4g", 0, 0.2576, 0], ["Se", "4i", 0.1172, 0, 0.4231], ["Se", "4i", 0.3085, 0, 0.2425]], "relaxed_in": "r²SCAN+rVV10", "starting_structure": "a calculated one from the Open Quantum Materials Database"}, "ground_state": {"method": "r²SCAN+rVV10", "program": "our DFT code", "energy_above_hull_meV_per_atom": 43, "magnetic_order": "none"}, "notes_on_the_results": {"notes": ["Part of Tl 6p lies far down, among the s bands, which pull its lower mark down to −12.6 eV, and can pull its centre too, which comes out at −3.41 eV, so neither is given as a value.", "Part of Si 3p lies far down, among the s bands, which pull its lower mark down to −12.2 eV, and can pull its centre too, which comes out at −5.30 eV, so neither is given as a value.", "The highest energy at which Rb 4p holds most of the states is −10.90 eV, with no empty range between that and the next filled states."]}, "run_times": {"this_property": ["Our DFT code, r²SCAN+rVV10 single point with density of states (12 atoms, 4×4×4 k-mesh, 9×9×9 k-mesh for the density of states): 27 s on 16 vCPUs (AMD EPYC)."]}}